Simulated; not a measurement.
{"formula": "La2Mn2O7", "space_group": "Fd-3m", "property": "band gap", "method": {"name": "HSE06, without phonons or spin–orbit coupling", "program": "dft", "known_error": "In our tests on 44 magnetic insulators of 3d metals, HSE06 missed the measured gap, mostly an edge of absorption, by 0.7 eV on average, and was usually too wide."}, "notes": ["The remaining notes are on the crystal's structure and ground state.", "r²SCAN+U can choose the wrong magnetic order, or give one to a crystal that really has none."], "structure": {"origin_choice": 2, "cell": {"a": 10.285}, "sites": [["La", "16c", 0, 0, 0], ["Mn", "16d", 0.5, 0.5, 0.5], ["O", "8a", 0.125, 0.125, 0.125], ["O", "48f", 0.4286, 0.125, 0.125]], "relaxed_in": "r²SCAN+U (U = 1.7 eV on Mn)", "starting_structure": "a guess, made by putting other elements into another crystal's structure, and relaxing or resizing it with learned potentials"}, "values": {"band_gap_eV": 2.04, "gap_type": "direct", "valence_top_at": "Γ", "conduction_bottom_at": "Γ", "least_direct_gap_eV": 2.04, "sizes_of_the_largest_moments_within_atomic_spheres_μB": {"Mn": 2.8}}, "ground_state": {"method": "r²SCAN+U", "program": "dft", "energy_above_hull_meV_per_atom": 80, "band_gap_eV": 1.24, "magnetic_order": "ferromagnetic"}, "notes_on_the_results": {"notes": ["Both edges belong to the majority spin.", "The remaining notes are on the crystal's structure and ground state.", "Another structure of this formula, one from our own calculations in space group Cmc2_1, lies 63 meV per atom below the crystal.", "The gap depends on the magnetic order: on the k-points of the final runs in r²SCAN+U, an order with opposed spins at +7.8 meV per Mn has a gap about 0.3 eV wider than the given order's."]}, "run_times": {"this_property": ["HSE06 single point with band energies (22 atoms, 3×3×3 k-mesh, bands at 4 k-points, spin-polarised): 44 s on 16 vCPUs (AMD EPYC)."]}}